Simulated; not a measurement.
{"material": "Au₅Sn on SiGe(110)", "family": "metallic compounds on silicon and germanium", "design": {"semiconductor": "SiGe", "face": "(110)", "contact": "Au5Sn"}, "name": "Au₅Sn on SiGe(110)", "semiconductor": "SiGe", "semiconductor_face": "(110)", "contact": "Au5Sn", "contact_structure": "relaxed from COD 1510571", "contact_space_group": "R32", "spin": "none, so any magnetic order is left out", "terminating_element": null, "segregated_element": null, "method": "Periodic cells of alternating semiconductor and contact, each with two interfaces and its own orientation of the contact, which takes the strain. The learned potential PET-MAD chose each cell's endings and arrangement. Our DFT code then relaxed all but the semiconductor's middle in r²SCAN (PAW, 480 eV). A barrier joins r²SCAN's Fermi level to the bulk's HSE06 band edges through the electrostatic potential in that middle, with spin–orbit coupling in the valence edge. It and the interface energy are means of the cell's two interfaces. The interface energy is against the bulk semiconductor and the strained contact, whose strain energy is the learned potential's, at the chemical potentials given, which are in the middle of any range that is left free, and against the pure element for any added atoms. That with no reservoir has each cell at the potentials that favour it least, of those that the two crystals allow. A relaxation has settled once its forces are under 0.12 eV/Å and the next step promises under 0.03 eV, or once they are under 0.35 eV/Å and two steps have gained under 0.03 eV.", "check_against_measurements": {"summary": "This method failed its comparison with measurements on such contacts. Against published barriers of 12 compound contacts on Si and Ge, half of them sputtered nitrides and most with one reading, it was 0.30 eV off (root mean square). The difference between two contacts was 0.36 eV off, which is worse than the 0.26 eV of predicting none, and had the right sign in only 7 of 18 pairs that differ by 0.2 eV or more. Three of the nitrides, including the worst miss, had an amorphous layer at the interface, which the calculation lacks, but it fails without them too. SiGe and interface energies are unchecked. So these values are this method's, and aren't known to be a real contact's.", "properties": {}}, "notes": ["every interface is clean and at 0 K; the search lets the outer 3 to 4 Å of each crystal mix, which for a reactive metal can take up most or all of the contact, as that may be only 11 Å thick", "the search is short and can miss the lowest arrangement, and the barriers have no image lowering or band bending", "the k-mesh is shifted to leave out the zone's centre, so states at a band's very edge aren't sampled; a negative barrier means that the Fermi level lies in the band, and its size is rough", "VASP supplied the band edges' small steps from the k-mesh to the true extrema, and the spin–orbit shift", "SiGe is an ordered crystal, which stands for the alloy with equal parts"], "electron_barrier_eV": 0.86, "hole_barrier_eV": 0.18, "hse06_band_gap_eV": 1.03, "interface_energy_J_per_m2": 0.4, "interface_energy_with_no_reservoir_J_per_m2": 0.42, "values_are": "means over the cells", "cells_without_a_result": 0, "barrier_standard_error_eV": 0.08, "barrier_standard_error_is": "from the 0.14 eV by which such a contact's cells usually scatter", "chemical_potentials_against_the_elements_eV": {"Si": 0.01, "Ge": 0.01, "Au": -0.01, "Sn": -0.12}, "cells": [{"contact_face": "(01-12)", "contact_strains_percent": [2.0, -2.4], "area_angstrom2": 87.0, "formula": "Au57Ge52Si52Sn12", "electron_barrier_eV": 0.84, "hole_barrier_eV": 0.2, "interface_energy_J_per_m2": 0.43, "k_mesh": [6, 2, 1], "largest_force_eV_per_angstrom": 0.043, "relaxation_settled": true, "thickest_mixed_layer_angstrom": 0.6, "contact_atoms": 69, "contact_atoms_over_3.6_angstrom_from_the_semiconductors": 50, "structure_from_the_learned_potential": {"lattice_angstrom": [[0.0, 5.545, 0.0], [-15.682, 0.0, 0.0], [-4.585, -0.904, 41.105]], "species": ["Au", "Au", "Au", "Au", "Au", "Au", "Au", "Au", "Au", "Sn", "Au", "Au", "Au", "Sn", "Sn", "Au", "Ge", "Au", "Si", "Si", "Si", "Ge", "Si", "Ge", "Ge", "Ge", "Ge", "Ge", "Si", "Ge", "Si", "Ge", "Si", "Si", "Si", "Si", "Si", "Si", "Ge", "Ge", "Ge", "Ge", "Si", "Si", "Si", "Si", "Ge", "Ge", "Ge", "Ge", "Si", "Si", "Si", "Si", "Ge", "Ge", "Ge", "Ge", "Si", "Si", "Si", "Si", "Ge", "Ge", "Ge", "Ge", "Si", "Si", "Si", "Si", "Ge", "Ge", "Ge", "Ge", "Si", "Si", "Si", "Si", "Ge", "Ge", "Ge", "Ge", "Si", "Si", "Si", "Si", "Ge", "Ge", "Ge", "Ge", "Si", "Si", "Si", "Si", "Ge", "Ge", "Ge", "Ge", "Ge", "Si", "Ge", "Si", "Ge", "Ge", "Si", "Si", "Ge", "Ge", "Si", "Si", "Si", "Si", "Ge", "Ge", "Si", "Ge", "Au", "Ge", "Si", "Ge", "Si", "Si", "Au", "Au", "Au", "Au", "Au", "Au", "Au", "Au", "Au", "Sn", "Au", "Au", "Sn", "Sn", "Au", "Au", "Au", "Au", "Au", "Au", "Au", "Au", "Au", "Au", "Au", "Au", "Au", "Sn", "Sn", "Sn", "Au", "Au", "Au", "Au", "Au", "Au", "Au", "Au", "Au", "Au", "Au", "Au", "Au", "Au", "Au", "Sn", "Sn", "Sn", "Au", "Au", "Au"], "cartesian_positions_angstrom": [[-12.552, 0.474, -16.746], [-7.268, 0.696, -16.657], [-13.419, 3.118, -16.692], [-2.234, 0.569, -16.504], [-8.189, 3.349, -16.658], [-3.153, 3.368, -16.072], [-0.412, 3.953, -15.563], [-5.772, 4.197, -15.42], [-10.521, 4.47, -15.462], [-13.05, 4.64, -14.368], [-9.119, 2.271, -14.272], [-1.767, 1.862, -14.092], [-6.156, 1.661, -14.13], [-3.868, 0.085, -14.096], [-8.147, 5.163, -14.114], [-13.784, 1.902, -14.063], [-15.645, 0.088, -13.736], [-10.933, 0.603, -13.113], [-5.858, 2.724, -11.976], [-1.906, 2.813, -11.893], [-9.91, 2.604, -11.87], [-3.896, 4.145, -11.819], [-13.716, 2.837, -11.837], [-7.889, 3.999, -11.719], [0.014, 4.235, -11.678], [-11.711, 4.197, -11.647], [-5.874, 1.376, -9.938], [-1.962, 1.427, -9.89], [-3.909, 5.543, -9.87], [-13.701, 1.428, -9.841], [-7.848, 5.525, -9.852], [-9.798, 1.374, -9.787], [0.006, 5.612, -9.758], [-11.758, 5.564, -9.708], [-5.873, 2.75, -7.923], [-1.969, 2.78, -7.887], [-13.728, 2.784, -7.851], [-9.779, 2.787, -7.845], [-3.924, 4.171, -7.884], [-7.815, 4.167, -7.863], [-0.005, 4.176, -7.833], [-11.76, 4.151, -7.785], [-11.758, 0.015, -5.859], [-7.825, -0.001, -5.89], [-3.924, -0.005, -5.899], [-0.009, 0.006, -5.873], [-13.728, 1.388, -5.887], [-9.785, 1.388, -5.886], [-5.872, 1.399, -5.911], [-1.967, 1.396, -5.903], [-9.802, 2.772, -3.921], [-5.881, 2.772, -3.921], [-1.96, 2.772, -3.921], [-13.722, 2.772, -3.921], [-11.762, 4.158, -3.921], [-7.841, 4.158, -3.921], [-3.921, 4.158, -3.921], [0.0, 4.158, -3.921], [-7.841, 0.0, -1.96], [-3.921, 0.0, -1.96], [0.0, 0.0, -1.96], [-11.762, 0.0, -1.96], [-9.802, 1.386, -1.96], [-5.881, 1.386, -1.96], [-1.96, 1.386, -1.96], [-13.722, 1.386, -1.96], [-5.881, 2.772, 0.0], [-1.96, 2.772, 0.0], [-13.722, 2.772, 0.0], [-9.802, 2.772, 0.0], [-7.841, 4.158, 0.0], [-3.921, 4.158, 0.0], [0.0, 4.158, 0.0], [-11.762, 4.158, 0.0], [-3.921, 0.0, 1.96], [0.0, 0.0, 1.96], [-11.762, 0.0, 1.96], [-7.841, 0.0, 1.96], [-5.881, 1.386, 1.96], [-1.96, 1.386, 1.96], [-13.722, 1.386, 1.96], [-9.802, 1.386, 1.96], [-1.96, 2.772, 3.921], [-13.722, 2.772, 3.921], [-9.802, 2.772, 3.921], [-5.881, 2.772, 3.921], [-3.921, 4.158, 3.921], [0.0, 4.158, 3.921], [-11.762, 4.158, 3.921], [-7.841, 4.158, 3.921], [0.001, -0.012, 5.901], [-11.776, -0.007, 5.903], [-7.849, 0.004, 5.88], [-3.91, 0.005, 5.874], [-1.948, 1.394, 5.907], [-13.73, 1.396, 5.909], [-9.813, 1.382, 5.871], [-5.88, 1.381, 5.871], [-3.906, 4.154, 7.822], [-5.888, 2.793, 7.806], [-7.846, 4.166, 7.839], [-9.805, 2.77, 7.821], [-11.771, 4.152, 7.882], [-0.008, 4.173, 7.893], [-13.728, 2.762, 7.907], [-1.956, 2.76, 7.905], [-5.907, 1.384, 9.722], [-9.779, 1.332, 9.733], [-3.953, 5.558, 9.768], [-7.831, 5.485, 9.852], [-0.025, 5.574, 9.881], [-11.75, 5.498, 9.892], [-13.701, 1.369, 9.891], [-2.005, 1.434, 9.936], [-9.712, 2.583, 11.76], [-15.681, 4.133, 11.815], [-7.792, 4.126, 11.82], [-4.074, 4.332, 11.824], [-5.766, 2.563, 11.819], [-11.649, 4.073, 11.898], [-13.746, 2.638, 11.977], [-2.089, 2.889, 11.962], [-15.006, 0.647, 13.14], [-7.66, 1.635, 13.125], [-10.284, 0.741, 13.2], [-4.761, 0.821, 13.254], [-2.114, 1.668, 14.02], [-1.312, 4.489, 14.24], [-12.85, 1.922, 14.225], [-12.081, 4.63, 14.362], [-6.817, 4.803, 14.412], [-5.042, 2.618, 15.397], [-3.874, 5.203, 15.577], [-9.218, 5.355, 15.665], [-10.122, 2.616, 15.466], [-15.35, 2.541, 15.574], [-14.44, 5.272, 15.804], [-6.603, 0.581, 16.88], [-11.813, 0.562, 16.812], [-1.406, 0.494, 16.731], [-7.512, 3.253, 16.755], [-12.678, 3.266, 16.883], [-2.326, 3.182, 16.746], [-4.923, 4.072, 18.082], [-10.129, 4.113, 18.144], [-15.435, 4.059, 18.175], [-9.247, 1.364, 18.137], [-14.484, 1.335, 18.19], [-4.067, 1.314, 18.057], [-7.541, 4.827, 19.402], [-12.784, 4.844, 19.44], [-2.37, 4.785, 19.349], [-6.629, 2.093, 19.426], [-11.821, 2.079, 19.398], [-1.451, 2.007, 19.32], [-9.228, 2.798, 20.688], [-14.494, 2.786, 20.687], [-4.084, 2.754, 20.651], [-10.099, 5.601, 20.692], [-15.42, 5.614, 20.681], [-4.96, 5.536, 20.656], [-7.48, 0.857, 21.982], [-12.659, 0.906, 21.908], [-2.338, 0.786, 21.854], [-11.76, 3.621, 22.007], [-1.368, 3.505, 21.903], [-6.584, 3.568, 22.139], [-9.983, 1.591, 23.354], [-15.321, 1.602, 23.381], [-4.95, 1.39, 23.294], [-9.158, 4.365, 23.176], [-14.394, 4.47, 23.054], [-3.959, 4.282, 23.161]]}, "structure_relaxed_in_r2scan": {"lattice_angstrom": [[0.0, 5.545, 0.0], [-15.682, 0.0, 0.0], [-4.538, -0.868, 41.065]], "species": ["Au", "Au", "Au", "Au", "Au", "Au", "Au", "Au", "Au", "Sn", "Au", "Au", "Au", "Sn", "Sn", "Au", "Ge", "Au", "Si", "Si", "Si", "Ge", "Si", "Ge", "Ge", "Ge", "Ge", "Ge", "Si", "Ge", "Si", "Ge", "Si", "Si", "Si", "Si", "Si", "Si", "Ge", "Ge", "Ge", "Ge", "Si", "Si", "Si", "Si", "Ge", "Ge", "Ge", "Ge", "Si", "Si", "Si", "Si", "Ge", "Ge", "Ge", "Ge", "Si", "Si", "Si", "Si", "Ge", "Ge", "Ge", "Ge", "Si", "Si", "Si", "Si", "Ge", "Ge", "Ge", "Ge", "Si", "Si", "Si", "Si", "Ge", "Ge", "Ge", "Ge", "Si", "Si", "Si", "Si", "Ge", "Ge", "Ge", "Ge", "Si", "Si", "Si", "Si", "Ge", "Ge", "Ge", "Ge", "Ge", "Si", "Ge", "Si", "Ge", "Ge", "Si", "Si", "Ge", "Ge", "Si", "Si", "Si", "Si", "Ge", "Ge", "Si", "Ge", "Au", "Ge", "Si", "Ge", "Si", "Si", "Au", "Au", "Au", "Au", "Au", "Au", "Au", "Au", "Au", "Sn", "Au", "Au", "Sn", "Sn", "Au", "Au", "Au", "Au", "Au", "Au", "Au", "Au", "Au", "Au", "Au", "Au", "Au", "Sn", "Sn", "Sn", "Au", "Au", "Au", "Au", "Au", "Au", "Au", "Au", "Au", "Au", "Au", "Au", "Au", "Au", "Au", "Sn", "Sn", "Sn", "Au", "Au", "Au"], "cartesian_positions_angstrom": [[-12.487, 0.414, -16.824], [-7.27, 0.699, -16.6], [-13.323, 3.073, -16.661], [-2.335, 0.581, -16.407], [-8.177, 3.31, -16.624], [-3.142, 3.371, -15.972], [-0.378, 3.986, -15.534], [-5.785, 4.185, -15.397], [-10.543, 4.42, -15.456], [-13.09, 4.696, -14.423], [-9.149, 2.262, -14.25], [-1.778, 1.872, -14.026], [-6.124, 1.623, -14.085], [-3.867, 0.051, -14.034], [-8.194, 5.153, -14.116], [-13.796, 1.966, -14.005], [-15.662, 0.136, -13.661], [-10.991, 0.603, -13.108], [-5.86, 2.714, -11.949], [-1.899, 2.803, -11.83], [-9.933, 2.61, -11.866], [-3.893, 4.12, -11.775], [-13.723, 2.853, -11.766], [-7.89, 3.992, -11.718], [0.006, 4.237, -11.651], [-11.724, 4.201, -11.641], [-5.874, 1.37, -9.916], [-1.959, 1.417, -9.851], [-3.908, 5.539, -9.838], [-13.702, 1.422, -9.808], [-7.843, 5.517, -9.837], [-9.797, 1.368, -9.794], [0.007, 5.602, -9.725], [-11.76, 5.555, -9.694], [-5.877, 2.757, -7.912], [-1.966, 2.785, -7.866], [-13.721, 2.785, -7.83], [-9.782, 2.78, -7.846], [-3.926, 4.165, -7.863], [-7.824, 4.161, -7.853], [-0.0, 4.169, -7.811], [-11.758, 4.149, -7.776], [-11.754, 0.013, -5.854], [-7.826, -0.0, -5.886], [-3.925, -0.002, -5.89], [-0.007, 0.007, -5.863], [-13.726, 1.385, -5.879], [-9.786, 1.388, -5.884], [-5.875, 1.398, -5.908], [-1.968, 1.394, -5.896], [-9.802, 2.772, -3.921], [-5.881, 2.772, -3.921], [-1.96, 2.772, -3.921], [-13.722, 2.772, -3.921], [-11.762, 4.158, -3.921], [-7.841, 4.158, -3.921], [-3.921, 4.158, -3.921], [0.0, 4.158, -3.921], [-7.841, 0.0, -1.96], [-3.921, 0.0, -1.96], [0.0, 0.0, -1.96], [-11.762, 0.0, -1.96], [-9.802, 1.386, -1.96], [-5.881, 1.386, -1.96], [-1.96, 1.386, -1.96], [-13.722, 1.386, -1.96], [-5.881, 2.772, 0.0], [-1.96, 2.772, 0.0], [-13.722, 2.772, 0.0], [-9.802, 2.772, 0.0], [-7.841, 4.158, 0.0], [-3.921, 4.158, 0.0], [0.0, 4.158, 0.0], [-11.762, 4.158, 0.0], [-3.921, 0.0, 1.96], [0.0, 0.0, 1.96], [-11.762, 0.0, 1.96], [-7.841, 0.0, 1.96], [-5.881, 1.386, 1.96], [-1.96, 1.386, 1.96], [-13.722, 1.386, 1.96], [-9.802, 1.386, 1.96], [-1.96, 2.772, 3.921], [-13.722, 2.772, 3.921], [-9.802, 2.772, 3.921], [-5.881, 2.772, 3.921], [-3.921, 4.158, 3.921], [0.0, 4.158, 3.921], [-11.762, 4.158, 3.921], [-7.841, 4.158, 3.921], [-0.004, -0.006, 5.902], [-11.781, 0.006, 5.89], [-7.846, 0.012, 5.867], [-3.91, 0.005, 5.875], [-1.953, 1.4, 5.911], [-13.737, 1.405, 5.911], [-9.816, 1.384, 5.859], [-5.878, 1.383, 5.864], [-3.915, 4.158, 7.829], [-5.892, 2.794, 7.794], [-7.848, 4.169, 7.817], [-9.812, 2.796, 7.785], [-11.775, 4.172, 7.865], [-0.015, 4.182, 7.901], [-13.728, 2.783, 7.902], [-1.963, 2.769, 7.91], [-5.914, 1.391, 9.713], [-9.783, 1.375, 9.693], [-3.962, 5.56, 9.771], [-7.858, 5.51, 9.795], [-0.027, 5.589, 9.879], [-11.748, 5.535, 9.856], [-13.709, 1.397, 9.888], [-2.014, 1.439, 9.939], [-9.713, 2.604, 11.72], [-15.668, 4.15, 11.817], [-7.799, 4.186, 11.78], [-4.094, 4.326, 11.824], [-5.764, 2.536, 11.807], [-11.614, 4.149, 11.867], [-13.715, 2.668, 11.963], [-2.081, 2.895, 11.95], [-15.033, 0.67, 13.166], [-7.696, 1.599, 12.945], [-10.315, 0.785, 13.22], [-4.701, 0.847, 13.256], [-2.073, 1.654, 13.988], [-1.275, 4.472, 14.256], [-12.857, 1.942, 14.182], [-12.127, 4.647, 14.308], [-6.775, 4.851, 14.348], [-5.014, 2.568, 15.456], [-3.831, 5.082, 15.5], [-9.176, 5.332, 15.634], [-10.051, 2.575, 15.469], [-15.339, 2.513, 15.66], [-14.408, 5.237, 15.868], [-6.651, 0.57, 16.898], [-11.835, 0.538, 16.778], [-1.44, 0.449, 16.722], [-7.468, 3.234, 16.671], [-12.576, 3.238, 16.78], [-2.253, 3.155, 16.772], [-4.903, 4.084, 18.021], [-10.093, 4.096, 18.09], [-15.446, 4.053, 18.238], [-9.35, 1.337, 18.122], [-14.592, 1.33, 18.228], [-4.136, 1.324, 18.015], [-7.56, 4.839, 19.369], [-12.812, 4.828, 19.45], [-2.465, 4.741, 19.386], [-6.739, 2.128, 19.428], [-11.934, 2.096, 19.325], [-1.533, 1.92, 19.312], [-9.31, 2.74, 20.637], [-14.531, 2.733, 20.743], [-4.21, 2.708, 20.605], [-10.039, 5.538, 20.64], [-15.398, 5.55, 20.71], [-4.995, 5.488, 20.636], [-7.391, 0.806, 21.97], [-12.502, 0.904, 21.859], [-2.36, 0.799, 21.835], [-11.704, 3.605, 22.02], [-1.405, 3.478, 21.794], [-6.467, 3.488, 22.294], [-9.862, 1.556, 23.343], [-15.224, 1.622, 23.316], [-4.907, 1.325, 23.416], [-9.073, 4.293, 23.104], [-14.246, 4.508, 23.06], [-3.84, 4.262, 23.141]]}}, {"contact_face": "(01-12)", "contact_strains_percent": [5.9, -6.0], "area_angstrom2": 87.0, "formula": "Au48Ge52Si52Sn12", "electron_barrier_eV": 0.86, "hole_barrier_eV": 0.17, "interface_energy_J_per_m2": 0.38, "k_mesh": [4, 2, 1], "largest_force_eV_per_angstrom": 0.052, "relaxation_settled": true, "thickest_mixed_layer_angstrom": 0.0, "contact_atoms": 60, "contact_atoms_over_3.6_angstrom_from_the_semiconductors": 43, "structure_from_the_learned_potential": {"lattice_angstrom": [[-7.841, 0.0, 0.0], [-3.921, -11.089, 0.0], [1.938, -0.307, 39.649]], "species": ["Au", "Au", "Au", "Au", "Au", "Au", "Au", "Au", "Au", "Au", "Au", "Sn", "Au", "Au", "Sn", "Sn", "Au", "Au", "Si", "Ge", "Si", "Si", "Ge", "Ge", "Ge", "Si", "Ge", "Si", "Si", "Ge", "Ge", "Si", "Ge", "Si", "Si", "Si", "Ge", "Ge", "Si", "Si", "Ge", "Ge", "Si", "Si", "Si", "Si", "Ge", "Ge", "Ge", "Ge", "Si", "Si", "Si", "Si", "Ge", "Ge", "Ge", "Ge", "Si", "Si", "Si", "Si", "Ge", "Ge", "Ge", "Ge", "Si", "Si", "Si", "Si", "Ge", "Ge", "Ge", "Ge", "Si", "Si", "Si", "Si", "Ge", "Ge", "Ge", "Ge", "Si", "Si", "Si", "Si", "Ge", "Ge", "Ge", "Ge", "Si", "Si", "Si", "Si", "Ge", "Ge", "Ge", "Ge", "Ge", "Ge", "Si", "Si", "Ge", "Ge", "Si", "Si", "Si", "Ge", "Ge", "Si", "Ge", "Si", "Si", "Ge", "Si", "Ge", "Ge", "Si", "Ge", "Si", "Ge", "Si", "Au", "Au", "Sn", "Sn", "Au", "Au", "Sn", "Au", "Au", "Au", "Au", "Au", "Au", "Au", "Au", "Au", "Au", "Au", "Au", "Au", "Au", "Sn", "Sn", "Sn", "Au", "Au", "Au", "Au", "Au", "Au", "Au", "Au", "Au", "Au", "Au", "Au", "Au", "Au", "Au", "Sn", "Sn", "Sn"], "cartesian_positions_angstrom": [[-9.669, -8.916, -17.035], [-6.031, -4.506, -16.64], [-1.627, -1.654, -16.44], [-4.397, -10.085, -16.614], [-8.18, -6.478, -16.379], [-4.062, -2.715, -15.865], [-5.799, -0.414, -15.781], [-5.542, -6.939, -15.333], [-2.83, -6.629, -15.214], [-7.654, -9.068, -15.06], [-6.466, -2.809, -14.383], [-3.344, -0.578, -14.292], [-0.352, -0.629, -14.163], [-10.206, -9.29, -14.03], [-7.638, -5.383, -13.938], [-5.172, -9.189, -13.878], [-2.271, -4.365, -13.697], [-4.932, -4.88, -13.295], [-9.924, -8.18, -11.947], [-7.814, -1.567, -11.883], [-5.759, -2.922, -11.884], [-1.946, -2.938, -11.808], [-3.84, -1.475, -11.778], [-7.874, -6.935, -11.746], [-3.982, -6.667, -11.702], [-5.847, -8.176, -11.597], [-9.834, -9.648, -9.967], [-7.805, -0.058, -9.942], [-3.94, 0.03, -9.908], [-5.845, -9.75, -9.812], [-5.881, -4.146, -9.784], [-7.836, -5.551, -9.789], [-1.942, -4.162, -9.752], [-3.916, -5.489, -9.662], [-9.795, -8.352, -7.902], [-5.869, -8.363, -7.835], [-7.83, -1.339, -7.883], [-3.932, -1.347, -7.898], [-5.893, -2.742, -7.851], [-1.952, -2.724, -7.849], [-7.825, -6.962, -7.848], [-3.913, -6.966, -7.798], [-7.842, -5.551, -5.893], [-3.916, -5.542, -5.87], [-3.924, -0.008, -5.896], [0.008, 0.006, -5.89], [-9.792, -9.699, -5.9], [-5.882, -9.719, -5.865], [-5.88, -4.153, -5.894], [-1.955, -4.142, -5.894], [-5.881, -2.772, -3.921], [-1.96, -2.772, -3.921], [-5.881, -8.317, -3.921], [-9.802, -8.317, -3.921], [-7.841, -6.931, -3.921], [-3.921, -6.931, -3.921], [-3.921, -1.386, -3.921], [-7.841, -1.386, -3.921], [-3.921, 0.0, -1.96], [0.0, 0.0, -1.96], [-3.921, -5.545, -1.96], [-7.841, -5.545, -1.96], [-5.881, -4.158, -1.96], [-1.96, -4.158, -1.96], [-5.881, -9.703, -1.96], [-9.802, -9.703, -1.96], [-5.881, -8.317, 0.0], [-9.802, -8.317, 0.0], [-1.96, -2.772, 0.0], [-5.881, -2.772, 0.0], [-3.921, -1.386, 0.0], [-7.841, -1.386, 0.0], [-3.921, -6.931, 0.0], [-7.841, -6.931, 0.0], [-3.921, -5.545, 1.96], [-7.841, -5.545, 1.96], [0.0, 0.0, 1.96], [-3.921, 0.0, 1.96], [-5.881, -9.703, 1.96], [-9.802, -9.703, 1.96], [-1.96, -4.158, 1.96], [-5.881, -4.158, 1.96], [-1.96, -2.772, 3.921], [-5.881, -2.772, 3.921], [-9.802, -8.317, 3.921], [-5.881, -8.317, 3.921], [-3.921, -6.931, 3.921], [-7.841, -6.931, 3.921], [-7.841, -1.386, 3.921], [-3.921, -1.386, 3.921], [-0.003, -0.0, 5.879], [-3.922, -0.007, 5.894], [-7.843, -5.538, 5.885], [-3.928, -5.551, 5.897], [-1.966, -4.168, 5.879], [-5.88, -4.158, 5.893], [-9.802, -9.694, 5.885], [-5.882, -9.695, 5.892], [-7.846, -1.431, 7.807], [-3.916, -1.429, 7.846], [-9.806, -8.278, 7.832], [-5.896, -8.284, 7.847], [-7.844, -6.893, 7.869], [-3.933, -6.887, 7.904], [-1.958, -2.826, 7.866], [-5.886, -2.812, 7.888], [-3.945, -11.061, 9.689], [-9.806, -9.74, 9.713], [-5.903, -9.706, 9.766], [-3.926, -0.021, 9.784], [-1.929, -4.181, 9.879], [-3.943, -5.504, 9.916], [-7.822, -5.597, 9.916], [-5.923, -4.109, 9.942], [-9.804, -8.487, 11.735], [-7.885, -1.123, 11.769], [-3.958, -1.398, 11.75], [-1.918, -2.641, 11.732], [-3.886, -7.052, 11.755], [-5.826, -8.476, 11.854], [-7.842, -7.117, 11.82], [-5.992, -2.66, 11.915], [-5.094, -10.375, 13.268], [-10.203, -10.026, 13.524], [-7.75, -11.036, 14.048], [-9.231, -3.718, 14.081], [-8.212, -6.247, 14.095], [-6.238, -3.719, 13.991], [-3.828, -6.635, 14.442], [-6.206, -8.202, 14.526], [-7.628, -0.619, 15.252], [-3.726, -4.146, 15.494], [-9.834, -8.232, 15.663], [-2.39, -1.625, 15.718], [-6.136, -5.736, 15.918], [-5.18, -1.763, 15.95], [-7.612, -3.226, 16.449], [-4.544, -9.215, 16.583], [-7.351, -9.794, 16.545], [-9.108, -5.668, 16.652], [-9.988, -10.594, 17.49], [-2.141, -3.33, 18.126], [-5.792, -7.229, 18.237], [-0.829, -0.746, 17.992], [-4.753, -4.6, 18.16], [-8.626, -7.961, 18.221], [-3.433, -8.591, 19.17], [-3.747, -0.979, 18.391], [-7.506, -4.802, 18.917], [-2.276, -5.881, 19.481], [-6.185, -9.743, 19.321], [-6.234, -2.244, 18.839], [-4.665, -6.498, 20.82], [-8.926, -10.122, 20.192], [-0.894, -2.831, 20.738], [-3.636, -3.545, 20.538], [-7.485, -7.085, 20.675], [-3.697, -11.318, 20.529], [-2.25, -7.841, 21.763], [-2.693, -0.706, 21.214], [-6.475, -4.335, 21.586], [-4.906, -9.161, 21.856], [-5.333, -1.665, 21.593], [-9.076, -5.194, 22.345]]}, "structure_relaxed_in_r2scan": {"lattice_angstrom": [[-7.841, 0.0, 0.0], [-3.921, -11.089, 0.0], [1.959, -0.366, 39.589]], "species": ["Au", "Au", "Au", "Au", "Au", "Au", "Au", "Au", "Au", "Au", "Au", "Sn", "Au", "Au", "Sn", "Sn", "Au", "Au", "Si", "Ge", "Si", "Si", "Ge", "Ge", "Ge", "Si", "Ge", "Si", "Si", "Ge", "Ge", "Si", "Ge", "Si", "Si", "Si", "Ge", "Ge", "Si", "Si", "Ge", "Ge", "Si", "Si", "Si", "Si", "Ge", "Ge", "Ge", "Ge", "Si", "Si", "Si", "Si", "Ge", "Ge", "Ge", "Ge", "Si", "Si", "Si", "Si", "Ge", "Ge", "Ge", "Ge", "Si", "Si", "Si", "Si", "Ge", "Ge", "Ge", "Ge", "Si", "Si", "Si", "Si", "Ge", "Ge", "Ge", "Ge", "Si", "Si", "Si", "Si", "Ge", "Ge", "Ge", "Ge", "Si", "Si", "Si", "Si", "Ge", "Ge", "Ge", "Ge", "Ge", "Ge", "Si", "Si", "Ge", "Ge", "Si", "Si", "Si", "Ge", "Ge", "Si", "Ge", "Si", "Si", "Ge", "Si", "Ge", "Ge", "Si", "Ge", "Si", "Ge", "Si", "Au", "Au", "Sn", "Sn", "Au", "Au", "Sn", "Au", "Au", "Au", "Au", "Au", "Au", "Au", "Au", "Au", "Au", "Au", "Au", "Au", "Au", "Sn", "Sn", "Sn", "Au", "Au", "Au", "Au", "Au", "Au", "Au", "Au", "Au", "Au", "Au", "Au", "Au", "Au", "Au", "Sn", "Sn", "Sn"], "cartesian_positions_angstrom": [[-9.679, -8.924, -17.026], [-6.032, -4.47, -16.635], [-1.607, -1.674, -16.394], [-4.44, -10.074, -16.576], [-8.188, -6.483, -16.333], [-4.046, -2.726, -15.817], [-5.776, -0.44, -15.762], [-5.538, -6.889, -15.32], [-2.822, -6.651, -15.157], [-7.663, -9.12, -15.09], [-6.461, -2.821, -14.341], [-3.325, -0.585, -14.256], [-0.324, -0.631, -14.143], [-10.199, -9.338, -13.979], [-7.672, -5.354, -13.923], [-5.176, -9.178, -13.928], [-2.302, -4.362, -13.667], [-4.962, -4.895, -13.248], [-9.916, -8.171, -11.942], [-7.827, -1.581, -11.849], [-5.781, -2.921, -11.852], [-1.951, -2.952, -11.78], [-3.852, -1.488, -11.775], [-7.864, -6.925, -11.754], [-3.969, -6.666, -11.693], [-5.832, -8.177, -11.622], [-9.837, -9.649, -9.966], [-7.81, -0.05, -9.927], [-3.935, 0.034, -9.905], [-5.844, -9.742, -9.822], [-5.887, -4.152, -9.769], [-7.832, -5.562, -9.775], [-1.937, -4.174, -9.735], [-3.915, -5.488, -9.654], [-9.798, -8.352, -7.9], [-5.868, -8.359, -7.839], [-7.83, -1.344, -7.878], [-3.931, -1.344, -7.898], [-5.889, -2.739, -7.842], [-1.95, -2.721, -7.847], [-7.83, -6.97, -7.843], [-3.913, -6.971, -7.799], [-7.84, -5.551, -5.893], [-3.915, -5.542, -5.873], [-3.923, -0.006, -5.894], [0.008, 0.007, -5.889], [-9.795, -9.7, -5.9], [-5.881, -9.716, -5.869], [-5.879, -4.154, -5.891], [-1.957, -4.142, -5.895], [-5.881, -2.772, -3.921], [-1.96, -2.772, -3.921], [-5.881, -8.317, -3.921], [-9.802, -8.317, -3.921], [-7.841, -6.931, -3.921], [-3.921, -6.931, -3.921], [-3.921, -1.386, -3.921], [-7.841, -1.386, -3.921], [-3.921, 0.0, -1.96], [0.0, 0.0, -1.96], [-3.921, -5.545, -1.96], [-7.841, -5.545, -1.96], [-5.881, -4.158, -1.96], [-1.96, -4.158, -1.96], [-5.881, -9.703, -1.96], [-9.802, -9.703, -1.96], [-5.881, -8.317, 0.0], [-9.802, -8.317, 0.0], [-1.96, -2.772, 0.0], [-5.881, -2.772, 0.0], [-3.921, -1.386, 0.0], [-7.841, -1.386, 0.0], [-3.921, -6.931, 0.0], [-7.841, -6.931, 0.0], [-3.921, -5.545, 1.96], [-7.841, -5.545, 1.96], [0.0, 0.0, 1.96], [-3.921, 0.0, 1.96], [-5.881, -9.703, 1.96], [-9.802, -9.703, 1.96], [-1.96, -4.158, 1.96], [-5.881, -4.158, 1.96], [-1.96, -2.772, 3.921], [-5.881, -2.772, 3.921], [-9.802, -8.317, 3.921], [-5.881, -8.317, 3.921], [-3.921, -6.931, 3.921], [-7.841, -6.931, 3.921], [-7.841, -1.386, 3.921], [-3.921, -1.386, 3.921], [-0.001, -0.0, 5.881], [-3.92, -0.004, 5.898], [-7.839, -5.534, 5.884], [-3.925, -5.546, 5.895], [-1.965, -4.164, 5.883], [-5.879, -4.154, 5.895], [-9.803, -9.692, 5.888], [-5.88, -9.692, 5.894], [-7.844, -1.418, 7.819], [-3.917, -1.426, 7.85], [-9.797, -8.267, 7.832], [-5.89, -8.275, 7.848], [-7.838, -6.885, 7.87], [-3.927, -6.879, 7.904], [-1.954, -2.808, 7.866], [-5.887, -2.803, 7.89], [-3.933, -11.045, 9.699], [-9.795, -9.731, 9.708], [-5.901, -9.696, 9.768], [-3.917, -0.013, 9.787], [-1.924, -4.154, 9.882], [-3.929, -5.485, 9.912], [-7.822, -5.57, 9.904], [-5.917, -4.096, 9.943], [-9.789, -8.484, 11.735], [-7.85, -1.119, 11.765], [-3.947, -1.388, 11.758], [-1.882, -2.621, 11.748], [-3.878, -7.046, 11.746], [-5.829, -8.439, 11.846], [-7.844, -7.101, 11.796], [-5.981, -2.665, 11.929], [-5.103, -10.392, 13.209], [-10.208, -10.018, 13.515], [-7.741, -11.028, 14.072], [-9.205, -3.728, 14.093], [-8.201, -6.28, 14.095], [-6.257, -3.768, 13.971], [-3.853, -6.612, 14.419], [-6.165, -8.227, 14.501], [-7.671, -0.608, 15.222], [-3.741, -4.136, 15.438], [-9.888, -8.205, 15.645], [-2.413, -1.649, 15.74], [-6.158, -5.756, 15.929], [-5.207, -1.746, 15.885], [-7.609, -3.222, 16.43], [-4.574, -9.25, 16.607], [-7.414, -9.732, 16.5], [-9.111, -5.64, 16.633], [-9.999, -10.601, 17.437], [-2.125, -3.302, 18.148], [-5.759, -7.196, 18.282], [-0.8, -0.781, 17.975], [-4.713, -4.618, 18.113], [-8.613, -7.913, 18.196], [-3.396, -8.576, 19.117], [-3.728, -0.935, 18.338], [-7.493, -4.793, 18.918], [-2.316, -5.872, 19.427], [-6.17, -9.734, 19.263], [-6.196, -2.284, 18.775], [-4.654, -6.554, 20.838], [-8.932, -10.151, 20.127], [-0.911, -2.902, 20.797], [-3.656, -3.528, 20.499], [-7.494, -7.071, 20.652], [-3.692, -11.385, 20.51], [-2.232, -7.932, 21.718], [-2.661, -0.713, 21.192], [-6.489, -4.37, 21.645], [-4.924, -9.212, 21.795], [-5.334, -1.686, 21.542], [-9.119, -5.294, 22.322]]}}, {"contact_face": "(01-12)", "contact_strains_percent": [5.9, -6.0], "area_angstrom2": 87.0, "formula": "Au47Ge52Si52Sn12", "electron_barrier_eV": 0.87, "hole_barrier_eV": 0.16, "interface_energy_J_per_m2": 0.39, "k_mesh": [4, 2, 1], "largest_force_eV_per_angstrom": 0.074, "relaxation_settled": true, "thickest_mixed_layer_angstrom": 0.0, "contact_atoms": 59, "contact_atoms_over_3.6_angstrom_from_the_semiconductors": 40, "structure_from_the_learned_potential": {"lattice_angstrom": [[-7.841, 0.0, 0.0], [-3.921, -11.089, 0.0], [-0.147, 4.317, 39.194]], "species": ["Au", "Au", "Au", "Au", "Au", "Au", "Au", "Au", "Au", "Au", "Sn", "Au", "Sn", "Sn", "Au", "Au", "Sn", "Au", "Au", "Si", "Ge", "Si", "Si", "Si", "Ge", "Ge", "Ge", "Ge", "Ge", "Si", "Si", "Ge", "Si", "Ge", "Si", "Si", "Si", "Ge", "Si", "Ge", "Si", "Ge", "Ge", "Si", "Si", "Si", "Si", "Ge", "Ge", "Ge", "Ge", "Si", "Si", "Si", "Si", "Ge", "Ge", "Ge", "Ge", "Si", "Si", "Si", "Si", "Ge", "Ge", "Ge", "Ge", "Si", "Si", "Si", "Si", "Ge", "Ge", "Ge", "Ge", "Si", "Si", "Si", "Si", "Ge", "Ge", "Ge", "Ge", "Si", "Si", "Si", "Si", "Ge", "Ge", "Ge", "Ge", "Si", "Si", "Si", "Si", "Ge", "Ge", "Ge", "Ge", "Ge", "Ge", "Si", "Ge", "Ge", "Si", "Si", "Si", "Ge", "Si", "Si", "Ge", "Si", "Si", "Ge", "Ge", "Ge", "Ge", "Ge", "Ge", "Si", "Si", "Si", "Si", "Au", "Au", "Au", "Au", "Au", "Sn", "Au", "Au", "Au", "Au", "Sn", "Au", "Au", "Au", "Au", "Au", "Au", "Au", "Au", "Sn", "Sn", "Sn", "Au", "Au", "Au", "Au", "Au", "Au", "Au", "Au", "Au", "Au", "Au", "Au", "Au", "Au", "Au", "Sn", "Sn", "Sn"], "cartesian_positions_angstrom": [[-7.892, -1.183, -17.059], [-3.807, -5.045, -16.878], [-7.7, -8.466, -16.721], [-9.16, -10.874, -16.746], [-9.138, -3.759, -16.798], [-3.846, -9.574, -15.667], [-6.002, -6.363, -15.649], [-3.913, -2.566, -15.607], [-6.604, -3.327, -15.498], [-2.192, -0.256, -15.418], [-8.825, -6.211, -15.371], [-3.507, -6.974, -14.658], [-6.18, -8.824, -14.286], [-7.423, -0.917, -14.287], [-9.304, -8.98, -14.209], [-1.946, -3.721, -14.044], [-4.441, -0.411, -13.942], [-4.589, -4.692, -13.412], [-7.346, -4.859, -13.336], [-9.748, -8.111, -11.997], [-3.93, -6.737, -11.861], [-5.897, -8.126, -11.756], [-5.856, -3.154, -11.798], [-1.978, -2.874, -11.821], [-7.772, -1.623, -11.719], [-7.819, -6.695, -11.693], [-3.99, -1.584, -11.62], [-9.795, -9.601, -9.995], [-5.872, -9.723, -9.93], [-7.786, 0.008, -9.93], [-3.962, 0.026, -9.854], [-1.968, -4.163, -9.78], [-3.907, -5.563, -9.754], [-5.864, -4.209, -9.67], [-7.848, -5.518, -9.651], [-9.802, -8.365, -7.894], [-5.873, -8.368, -7.893], [-7.828, -1.336, -7.897], [-1.964, -2.721, -7.867], [-3.922, -1.324, -7.848], [-5.87, -2.729, -7.817], [-3.909, -6.978, -7.832], [-7.842, -6.987, -7.79], [-7.842, -5.546, -5.872], [-3.916, -5.549, -5.891], [-3.917, 0.013, -5.868], [-0.0, -0.005, -5.892], [-9.804, -9.709, -5.895], [-5.873, -9.703, -5.89], [-5.877, -4.154, -5.879], [-1.957, -4.14, -5.905], [-5.881, -2.772, -3.921], [-1.96, -2.772, -3.921], [-5.881, -8.317, -3.921], [-9.802, -8.317, -3.921], [-7.841, -6.931, -3.921], [-3.921, -6.931, -3.921], [-3.921, -1.386, -3.921], [-7.841, -1.386, -3.921], [-3.921, 0.0, -1.96], [0.0, 0.0, -1.96], [-3.921, -5.545, -1.96], [-7.841, -5.545, -1.96], [-5.881, -4.158, -1.96], [-1.96, -4.158, -1.96], [-5.881, -9.703, -1.96], [-9.802, -9.703, -1.96], [-5.881, -8.317, 0.0], [-9.802, -8.317, 0.0], [-1.96, -2.772, 0.0], [-5.881, -2.772, 0.0], [-3.921, -1.386, 0.0], [-7.841, -1.386, 0.0], [-3.921, -6.931, 0.0], [-7.841, -6.931, 0.0], [-3.921, -5.545, 1.96], [-7.841, -5.545, 1.96], [0.0, 0.0, 1.96], [-3.921, 0.0, 1.96], [-5.881, -9.703, 1.96], [-9.802, -9.703, 1.96], [-1.96, -4.158, 1.96], [-5.881, -4.158, 1.96], [-1.96, -2.772, 3.921], [-5.881, -2.772, 3.921], [-9.802, -8.317, 3.921], [-5.881, -8.317, 3.921], [-3.921, -6.931, 3.921], [-7.841, -6.931, 3.921], [-7.841, -1.386, 3.921], [-3.921, -1.386, 3.921], [-0.005, 0.008, 5.873], [-3.925, 0.002, 5.881], [-7.839, -5.548, 5.884], [-3.929, -5.547, 5.878], [-1.962, -4.161, 5.882], [-5.882, -4.143, 5.902], [-9.802, -9.702, 5.883], [-5.886, -9.7, 5.907], [-3.933, -6.964, 7.818], [-7.838, -6.959, 7.834], [-1.965, -2.752, 7.831], [-7.856, -1.35, 7.846], [-3.914, -1.354, 7.862], [-5.887, -2.738, 7.871], [-9.806, -8.345, 7.867], [-5.886, -8.355, 7.917], [-1.981, -4.195, 9.732], [-3.942, -5.555, 9.743], [-7.847, -5.536, 9.759], [-5.884, -4.15, 9.816], [-0.032, 0.0, 9.844], [-3.903, -0.004, 9.871], [-9.803, -9.729, 9.85], [-5.892, -9.644, 9.991], [-7.876, -1.551, 11.667], [-3.883, -6.866, 11.744], [-7.911, -6.838, 11.767], [-3.879, -1.494, 11.774], [-1.97, -3.021, 11.83], [-9.82, -8.334, 11.814], [-5.875, -2.864, 11.884], [-5.9, -8.176, 12.025], [-3.229, -4.921, 13.223], [-8.381, -4.854, 13.33], [-7.381, -10.891, 13.547], [-5.794, -4.303, 13.809], [-9.902, -9.564, 13.832], [-0.583, -0.2, 13.889], [-5.766, -8.826, 14.396], [-4.914, -1.776, 14.8], [-3.338, -7.193, 14.86], [-2.195, -2.561, 14.46], [-8.28, -7.186, 15.032], [-7.568, -2.759, 15.515], [-5.748, -6.324, 15.77], [-3.741, -4.328, 16.02], [-8.148, -9.866, 16.082], [-10.706, -11.122, 16.044], [-5.695, -9.728, 17.248], [-9.73, -6.045, 17.22], [-5.574, -2.381, 17.462], [-3.166, -8.6, 17.248], [-7.207, -4.775, 17.441], [-2.871, -1.294, 16.921], [-8.151, -1.068, 18.304], [-8.273, -8.246, 18.443], [-4.37, -4.708, 18.711], [-1.802, -3.456, 18.358], [-9.491, -10.786, 18.624], [-5.659, -7.183, 18.529], [-6.88, -3.249, 19.931], [-6.912, -10.613, 19.801], [-2.997, -6.965, 19.732], [-8.263, -5.74, 19.92], [-4.206, -2.066, 19.85], [-4.255, -9.636, 19.795], [-1.489, -1.878, 20.836], [-9.522, -9.127, 21.134], [-5.622, -5.511, 21.14], [-6.615, -0.718, 21.116], [-6.844, -8.115, 21.076], [-2.854, -4.321, 21.193]]}, "structure_relaxed_in_r2scan": {"lattice_angstrom": [[-7.841, 0.0, 0.0], [-3.921, -11.089, 0.0], [-0.187, 4.396, 39.158]], "species": ["Au", "Au", "Au", "Au", "Au", "Au", "Au", "Au", "Au", "Au", "Sn", "Au", "Sn", "Sn", "Au", "Au", "Sn", "Au", "Au", "Si", "Ge", "Si", "Si", "Si", "Ge", "Ge", "Ge", "Ge", "Ge", "Si", "Si", "Ge", "Si", "Ge", "Si", "Si", "Si", "Ge", "Si", "Ge", "Si", "Ge", "Ge", "Si", "Si", "Si", "Si", "Ge", "Ge", "Ge", "Ge", "Si", "Si", "Si", "Si", "Ge", "Ge", "Ge", "Ge", "Si", "Si", "Si", "Si", "Ge", "Ge", "Ge", "Ge", "Si", "Si", "Si", "Si", "Ge", "Ge", "Ge", "Ge", "Si", "Si", "Si", "Si", "Ge", "Ge", "Ge", "Ge", "Si", "Si", "Si", "Si", "Ge", "Ge", "Ge", "Ge", "Si", "Si", "Si", "Si", "Ge", "Ge", "Ge", "Ge", "Ge", "Ge", "Si", "Ge", "Ge", "Si", "Si", "Si", "Ge", "Si", "Si", "Ge", "Si", "Si", "Ge", "Ge", "Ge", "Ge", "Ge", "Ge", "Si", "Si", "Si", "Si", "Au", "Au", "Au", "Au", "Au", "Sn", "Au", "Au", "Au", "Au", "Sn", "Au", "Au", "Au", "Au", "Au", "Au", "Au", "Au", "Sn", "Sn", "Sn", "Au", "Au", "Au", "Au", "Au", "Au", "Au", "Au", "Au", "Au", "Au", "Au", "Au", "Au", "Au", "Sn", "Sn", "Sn"], "cartesian_positions_angstrom": [[-7.938, -1.195, -17.125], [-3.862, -5.001, -16.881], [-7.697, -8.507, -16.634], [-9.216, -10.904, -16.606], [-9.137, -3.854, -16.791], [-3.86, -9.576, -15.637], [-6.084, -6.307, -15.658], [-3.937, -2.552, -15.577], [-6.624, -3.353, -15.523], [-2.195, -0.253, -15.432], [-8.888, -6.24, -15.338], [-3.591, -6.972, -14.64], [-6.139, -8.797, -14.286], [-7.468, -1.022, -14.343], [-9.344, -8.937, -14.17], [-1.941, -3.732, -14.039], [-4.412, -0.338, -13.902], [-4.567, -4.656, -13.406], [-7.334, -4.878, -13.323], [-9.722, -8.109, -11.934], [-3.918, -6.738, -11.884], [-5.89, -8.11, -11.745], [-5.828, -3.17, -11.8], [-1.956, -2.863, -11.838], [-7.733, -1.629, -11.72], [-7.81, -6.69, -11.678], [-3.983, -1.584, -11.614], [-9.779, -9.604, -9.962], [-5.864, -9.726, -9.93], [-7.771, 0.009, -9.924], [-3.951, 0.022, -9.84], [-1.963, -4.151, -9.796], [-3.887, -5.573, -9.761], [-5.847, -4.215, -9.671], [-7.843, -5.507, -9.644], [-9.796, -8.351, -7.878], [-5.866, -8.363, -7.895], [-7.823, -1.343, -7.896], [-1.959, -2.721, -7.873], [-3.915, -1.329, -7.838], [-5.86, -2.731, -7.819], [-3.905, -6.974, -7.834], [-7.838, -6.982, -7.792], [-7.836, -5.546, -5.872], [-3.914, -5.547, -5.892], [-3.913, 0.015, -5.866], [0.004, -0.005, -5.893], [-9.802, -9.71, -5.891], [-5.869, -9.702, -5.892], [-5.876, -4.152, -5.88], [-1.954, -4.141, -5.908], [-5.881, -2.772, -3.921], [-1.96, -2.772, -3.921], [-5.881, -8.317, -3.921], [-9.802, -8.317, -3.921], [-7.841, -6.931, -3.921], [-3.921, -6.931, -3.921], [-3.921, -1.386, -3.921], [-7.841, -1.386, -3.921], [-3.921, 0.0, -1.96], [0.0, 0.0, -1.96], [-3.921, -5.545, -1.96], [-7.841, -5.545, -1.96], [-5.881, -4.158, -1.96], [-1.96, -4.158, -1.96], [-5.881, -9.703, -1.96], [-9.802, -9.703, -1.96], [-5.881, -8.317, 0.0], [-9.802, -8.317, 0.0], [-1.96, -2.772, 0.0], [-5.881, -2.772, 0.0], [-3.921, -1.386, 0.0], [-7.841, -1.386, 0.0], [-3.921, -6.931, 0.0], [-7.841, -6.931, 0.0], [-3.921, -5.545, 1.96], [-7.841, -5.545, 1.96], [0.0, 0.0, 1.96], [-3.921, 0.0, 1.96], [-5.881, -9.703, 1.96], [-9.802, -9.703, 1.96], [-1.96, -4.158, 1.96], [-5.881, -4.158, 1.96], [-1.96, -2.772, 3.921], [-5.881, -2.772, 3.921], [-9.802, -8.317, 3.921], [-5.881, -8.317, 3.921], [-3.921, -6.931, 3.921], [-7.841, -6.931, 3.921], [-7.841, -1.386, 3.921], [-3.921, -1.386, 3.921], [-0.004, 0.008, 5.871], [-3.925, 0.002, 5.882], [-7.84, -5.549, 5.889], [-3.929, -5.547, 5.878], [-1.964, -4.163, 5.882], [-5.884, -4.144, 5.905], [-9.804, -9.703, 5.885], [-5.888, -9.702, 5.905], [-3.938, -6.967, 7.811], [-7.842, -6.965, 7.837], [-1.964, -2.754, 7.829], [-7.859, -1.356, 7.836], [-3.917, -1.361, 7.859], [-5.89, -2.74, 7.876], [-9.809, -8.346, 7.868], [-5.888, -8.352, 7.91], [-1.981, -4.196, 9.733], [-3.943, -5.556, 9.727], [-7.845, -5.547, 9.762], [-5.888, -4.157, 9.821], [-0.038, -0.003, 9.824], [-3.904, 0.003, 9.852], [-9.812, -9.736, 9.852], [-5.893, -9.636, 9.99], [-7.902, -1.556, 11.66], [-3.884, -6.848, 11.736], [-7.91, -6.865, 11.772], [-3.904, -1.501, 11.761], [-1.997, -3.021, 11.827], [-9.84, -8.327, 11.805], [-5.897, -2.868, 11.886], [-5.877, -8.165, 12.017], [-3.259, -4.918, 13.203], [-8.387, -4.835, 13.274], [-7.385, -10.936, 13.554], [-5.815, -4.228, 13.86], [-9.875, -9.556, 13.833], [-0.509, -0.159, 13.869], [-5.766, -8.853, 14.373], [-4.85, -1.794, 14.902], [-3.331, -7.226, 14.845], [-2.147, -2.583, 14.438], [-8.257, -7.189, 14.929], [-7.523, -2.689, 15.567], [-5.749, -6.343, 15.77], [-3.713, -4.368, 15.983], [-8.088, -9.831, 16.076], [-10.688, -11.083, 16.057], [-5.616, -9.77, 17.199], [-9.642, -6.058, 17.138], [-5.508, -2.384, 17.538], [-3.141, -8.578, 17.276], [-7.196, -4.748, 17.422], [-2.786, -1.272, 16.88], [-8.126, -1.102, 18.302], [-8.238, -8.239, 18.445], [-4.388, -4.726, 18.661], [-1.831, -3.457, 18.339], [-9.467, -10.77, 18.575], [-5.653, -7.219, 18.529], [-6.882, -3.256, 19.963], [-6.94, -10.607, 19.798], [-2.987, -6.932, 19.656], [-8.304, -5.716, 19.955], [-4.197, -2.117, 19.951], [-4.284, -9.652, 19.774], [-1.469, -1.93, 20.828], [-9.584, -9.031, 21.125], [-5.674, -5.509, 21.114], [-6.607, -0.67, 20.988], [-6.897, -8.13, 21.086], [-2.905, -4.366, 21.148]]}}], "run_times": ["structure search with the learned potential PET-MAD, 3 runs (163 to 173 atoms): 560 to 923 s each on 16 vCPUs (AMD EPYC).", "r²SCAN relaxation in our DFT code, 3 runs (163 to 173 atoms): 216 to 570 s each on 16 vCPUs (AMD EPYC, Intel Xeon).", "r²SCAN single point in our DFT code (173 atoms): 940 s on 60 vCPUs (Intel Xeon).", "r²SCAN single point in our DFT code, 2 runs (163 to 164 atoms): 175 to 211 s each on 16 vCPUs (AMD EPYC)."]}